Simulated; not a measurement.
{"formula": "AgCuInF6", "space_group": "C2/c", "property": "altermagnetism and spin splitting", "method": {"name": "r²SCAN+U (U = 3 eV on Cu)", "program": "dft", "known_error": "Its classing of a given order agreed with a second analysis for all 137 antiferromagnets in our tests, so it is as sure as the calculated order and structure."}, "notes": ["These values belong to the calculated collinear order, which may well not be the real one, and another order would have others.", "The remaining notes are on the crystal's structure and ground state.", "In our tests on five chlorides and bromides, the gap in r²SCAN with a U was up to 1.5 eV too narrow. We have tested no fluoride, whose gap may be several eV too narrow.", "r²SCAN+U can choose the wrong magnetic order, or give one to a crystal that really has none.", "Where Cu is beyond divalent, the gap and the moments can be false: r²SCAN with a U gave both to LaCuO₃, whose films are paramagnetic metals (Wang et al., arXiv:2504.07369, 2025).", "With a U, an order of the d orbitals can distort a crystal far more than it really does."], "caution": "The crystal's structure or ground state is in some doubt; see the notes after the results.", "structure": {"cell": {"a": 5.39, "b": 9.693, "c": 10.038, "beta": 90.73}, "sites": [["Ag", "4a", 0, 0, 0], ["Cu", "4e", 0, 0.3314, 0.25], ["In", "4e", 0, 0.6627, 0.25], ["F", "8f", 0.1371, 0.4992, 0.14], ["F", "8f", 0.1797, 0.1831, 0.1356], ["F", "8f", 0.2, 0.1815, 0.6481]], "relaxed_in": "r²SCAN+U (U = 3 eV on Cu)", "starting_structure": "a calculated one from the Alexandria database"}, "values": {"is_altermagnet": false, "largest_spin_moment_within_a_sphere_μB": 0.81}, "ground_state": {"method": "r²SCAN+U", "program": "dft", "energy_above_hull_meV_per_atom": 47, "magnetic_order": "antiferromagnetic", "kind_of_order_is_decided_in_this_method": false}, "notes_on_the_results": {"notes": ["In the calculated order, spins are parallel out to 5.55 Å, and opposed in all of the Cu–Cu pairs at 5.88 Å and in all at 5.94 Å. The real crystal's pattern can be another.", "It isn't an altermagnet, since an inversion takes one spin's atoms to the other's, which makes the two spins' bands the same at every k-point. None of the orders that were searched is one.", "The remaining notes are on the crystal's structure and ground state.", "The crystal's relaxation began in space group P-31c with 18 atoms in the primitive cell, and didn't keep that symmetry.", "The magnetic order is undecided, since the lowest states are too close to rank with confidence.", "The gap depends on the order: in r²SCAN+U and on the same k-points, another state, with a net moment of 1.0 μB per formula unit, has a gap that is 0.09 eV narrower."]}}